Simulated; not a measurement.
{"formula": "Zr3NbIn2", "space_group": "Cmmm", "property": "orbital make-up of the electronic states", "method": {"name": "r²SCAN, with Löwdin's projections of the states", "program": "our DFT code", "known_error": "In our tests on 61 crystals, our DFT code and VASP agreed within 0.05 eV on a centre and 1 point on a share nine times in ten, but another choice of orbitals often changes a share by 10 to 60% of itself, and typically moves a centre by 0.1 eV, or by 0.3 for an early metal's d and 0.7 for a metal's p."}, "notes": ["Our DFT code projects the states on free atoms' orbitals, made orthogonal by Löwdin's method, and our own script averages over energy, so counts and shares are approximate.", "A shell's centre is the mean energy of the middle 80% of its filled states, over all its element's atoms, and its marks are the means around their 10% and 90% points. Its count includes its share of the bonds, so a formally empty shell has one too.", "Energies are from the Fermi level, and states are counted down to −17 eV. A shell may have gaps between its marks, so its centre is a mean and needn't be a level. Weight in a distant band can pull a mark far out, and the centre too.", "Densities of states are of both spins, and are converged to about 5%, except beside narrow peaks and in dips. Those at the Fermi level are averaged over about 0.1 eV, so beside a steep edge they take in its tail.", "The rest of the states lies in shells that aren't named, such as most elements' outer s, or in no orbital, as between the atoms. Most metals' empty p shells aren't projected on, so their neighbours' counts and shares take in part of that weight.", "These states are calculated without spin–orbit coupling, which would split In 5p."], "values": {"filled_shells": {"Zr 4d": {"electrons_per_atom": 3.0, "centre_eV": -1.5, "lower_mark_eV": -4.1, "upper_mark_eV": -0.3}, "Nb 4d": {"electrons_per_atom": 4.4, "centre_eV": -1.14, "lower_mark_eV": -2.7, "upper_mark_eV": -0.3}, "In 5s": {"electrons_per_atom": 1.1, "centre_eV": -6.05, "lower_mark_eV": -7.6, "upper_mark_eV": -3.4}, "In 5p": {"electrons_per_atom": 2.3, "centre_eV": -2.34, "lower_mark_eV": -5.3, "upper_mark_eV": -0.6}}, "states_at_the_fermi_level_per_eV_per_atom": 0.61, "mean_states_per_eV_per_atom_in_ranges_from_the_fermi_level": {"−1.5 to 0 eV": 1.11, "−0.3 to 0 eV": 0.79, "0 to 0.3 eV": 0.5, "0 to 1.5 eV": 0.68}, "shares_at_the_fermi_level_percent": {"Zr 4d": 54, "Nb 4d": 30, "In 5p": 10, "In 5s": 1, "the rest": 5}, "states_at_the_fermi_level_per_eV_per_atom_of_its_element": {"Zr 4d": 0.65, "Nb 4d": 1.09, "In 5s": 0.014, "In 5p": 0.19}}, "structure": {"cell": {"a": 5.056, "b": 15.042, "c": 6.797}, "sites": [["Zr", "4k", 0, 0, 0.2428], ["Zr", "8n", 0, 0.3277, 0.2364], ["Nb", "4i", 0, 0.1633, 0], ["In", "2b", 0.5, 0, 0], ["In", "2c", 0.5, 0, 0.5], ["In", "4j", 0, 0.1636, 0.5]], "relaxed_in": "r²SCAN", "starting_structure": "a calculated one from the Alexandria database"}, "ground_state": {"method": "r²SCAN", "program": "our DFT code", "energy_above_hull_meV_per_atom": 28, "magnetic_order": "none"}, "notes_on_the_results": {"notes": ["Within 1.5 eV of the Fermi level the density of states, per eV and atom and averaged over about 0.1 eV, is highest (1.50) at −0.55 eV. It stays above half of that from −1.83 to −0.08 eV, which reaches beyond those 1.5 eV. Within 1.5 eV of the Fermi level it is lowest (0.38) at +0.35 eV."]}, "run_times": {"this_property": ["Our DFT code, r²SCAN single point with density of states (12 atoms, 384 k-points, 1,960-point k-mesh for the density of states): 56 s on 16 vCPUs (AMD EPYC)."]}}